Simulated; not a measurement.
{"property": "hyperfine couplings of a paramagnetic defect, as ESR and ENDOR would see them", "host": "Hf₀.₅Zr₀.₅O₂ in hafnia's polar orthorhombic form, with Hf and Zr in alternate (001) planes", "formula": "HfZrO4", "defect": "La on a site of Zr next to Sr on a site of Hf", "symbol": "La_Zr–Sr_Hf", "charge": 0, "spin_S": "1/2", "method": "Every coupling is calculated by DFT, and not measured, in the plane-wave PAW program VASP 6.6.1 (a patched build), with the tensors as in Szász, Hornos, Marsman and Gali (Phys. Rev. B 88, 075202). Each is under its method's name: the screened hybrid HSE06; DD-PBE0, an unscreened hybrid with a share of 1/ε∞ = 0.205 of exact exchange (with ε∞ from r²SCAN in our DFT code); the meta-GGA r²SCAN; or the GGA PBEsol. With less exact exchange a trapped carrier tends to spread further. The cell has 144 sites, on r²SCAN's lattice from our DFT code, with the Γ point alone, a cutoff of 400 eV and the PAW files Hf_sv, La_GW, O, Sr_sv_GW and Zr_sv_GW. The starting structure and the spin came from an earlier search over sites, shapes and spins, in r²SCAN and HSE06 in our DFT code. HSE06 relaxed it at that spin, aiming at forces under 0.05 eV/Å. Each method was then made self-consistent at that one structure and spin, from HSE06's orbitals. The contact term includes VASP's perturbative term for the core's polarisation at O, which VASP finds with a GGA's potential in every method. It leaves out the frozen core's polarisation at Hf, La, Sr and Zr. No quadrupole coupling is given for La and Hf, as the field gradient there depends too much on the PAW file or on spin–orbit coupling. The calculation is scalar-relativistic, with no spin–orbit coupling, and so has no g shift and no orbital term. It has no vibrations either. Nuclear spins, moments and abundances are from EasySpin's table, after Stone (IAEA INDC(NDS)-0658 and 0650).", "lab_check": "For nuclei other than transition-metal guests' own, the method passed its check against 73 measured couplings of 45 centres: HSE06's median error in a coupling's size was 7%, with 65 within 30%. DD-PBE0's was 7%, r²SCAN's 10% and PBEsol's 19%. HSE06's median error in 16 measured quadrupole couplings' sizes was 8%, and 58 of 71 centres had the point group of their source's model. Signs weren't checked, and many of the measured values were read from abstracts or from others' tables. Another 8 measured centres have no finished calculation.", "known_error": "In tests in HSE06 on a few centres, the largest coupling of the atom with the most spin changed by up to 7% in a cell twice as large (5 centres, in SiC, AlN, Si₃N₄ and HfO₂), by up to 3% with a higher cutoff and finer grids (9 centres), and by under 1% when relaxed further (10). In the first two of those tests, weaker couplings changed by up to 11% and 6%. All of those were at the Γ point. For five more centres in smaller cells of InGaZnO₄, In₂O₃ and ZnO, three of them at a mean-value point, the higher cutoff and finer grids changed none by over 4%. In narrower gaps the spin reaches further, and the errors are larger: for Se⁺ in Si, in PBEsol, 512 sites on a mesh changed the nearest Si's coupling by about 20%, and a weaker one by over a factor of two. Each PAW file was tested on a few small radicals or free ions, against all-electron X2C in PySCF in the same functional, with the coupling's operator by our own code. Each isotope below has VASP's error in a for the worst test with s-like spin, and for the worst with pure p or d spin, whose a comes from polarisation alone, where there was such a test. Those errors are percentages of the all-electron HSE06 value, and a positive one lies on the side away from zero. With p or d spin, much of r²SCAN's and PBEsol's difference from HSE06 in a is this error in the core's treatment, so b and the atoms' spins compare the functionals more fairly. The field gradients weren't tested in that way. Quadrupole couplings of B, Zn, Ga, Ge and In may be somewhat off. Searching 61 defects again, with three times the random moves, found a lower state at 7 of their 183 stable charges (4%).", "definitions": "Couplings are for H = S·A·I, with the state's whole spin S, and include the sign of the isotope's magnetic moment. The isotropic part a is the contact term. The axial part b is half of the dipolar principal value of largest size, so an axial tensor has a + 2b along its axis and a − b across it. At g = 2, 28.0 MHz splits a line by 1 mT. Vzz is the electric field gradient's principal value of largest size, and η is |Vxx − Vyy|/|Vzz|. In the methods other than HSE06, b and Vzz are from the principal values whose axes lie nearest to HSE06's. An atom's spin is the net spin, in electrons, of all the space that is nearer to it than to any other atom, so a vacancy's is shared among its neighbours. The parts by angular momentum are those within its PAW sphere, which misses much of a diffuse orbital and can take in some of a neighbour's. Places are in Å from the defect's middle. They and the axes are in the Cartesian frame of the primitive cell below. A small v is a vacancy.", "notes": ["The atom with the most spin lies 4.7 Å from the defect, so the defect's images in the next cells may have helped to set its place.", "A small a of Zr is rough, and wasn't used in finding the point group. The couplings were calculated with VASP's fine grid doubled. "], "structure_in_HSE06": {"in_words": "One Sr lies on a 7-fold site of Hf, with 8 O at 2.31 to 3.11 Å. One La lies on a 7-fold site of Zr, with 8 O at 2.20 to 2.91 Å. Those two atoms are 3.67 Å apart. Of the host's other atoms, these have drawn together: Zr–O from 3.23 to 2.59 Å and O–O from 2.72 to 1.46 Å.", "atoms_as_element_x_y_z_spin": ["Sr 0.11 -1.30 1.29 0.00", "La -0.11 1.30 -1.29 0.01", "O 0.68 -0.61 -2.07 0.00", "O 1.29 2.49 0.10 0.01", "O -1.36 -2.46 2.65 0.00", "O -1.34 2.80 -2.62 0.00", "O 1.90 -0.10 0.29 0.00", "O 0.77 -0.28 3.35 0.00", "O -1.59 0.08 0.29 0.00", "O 1.52 2.45 -2.62 0.00", "O 1.37 -2.85 -0.08 0.00", "O 1.48 -2.79 2.63 0.00", "O -1.42 2.81 0.11 0.00", "O -1.54 -2.57 -0.09 0.00", "O -2.27 0.22 -2.21 0.43", "O -4.45 -0.31 -2.03 0.53"]}, "spin_on_all_atoms_by_element": {"HSE06": {"Hf": -0.01, "La": 0.01, "O": 1.03, "Sr": 0.0, "Zr": -0.03}, "DD-PBE0": {"Hf": -0.01, "La": 0.01, "O": 1.03, "Sr": 0.0, "Zr": -0.03}, "r²SCAN": {"Hf": -0.01, "La": 0.01, "O": 1.03, "Sr": 0.0, "Zr": -0.03}, "PBEsol": {"Hf": -0.01, "La": 0.01, "O": 1.02, "Sr": 0.0, "Zr": -0.02}}, "isotopes": {"¹³⁹La": {"I": "7/2", "γ/2π_MHz/T": 6.061, "Q_barn": 0.2, "natural_abundance_percent": 99.91, "tests_on_radicals": {"with pure d spin": "none", "with s-like spin": {"all_electron_a_in_HSE06_MHz": 2920, "VASP's_error_percent": {"HSE06": -8, "r²SCAN": -11, "PBEsol": -17}}, "VASP's_error_in_b_in_HSE06_percent": -2}}, "⁸⁷Sr": {"I": "9/2", "γ/2π_MHz/T": -1.851, "Q_barn": 0.305, "natural_abundance_percent": 7.0, "tests_on_radicals": {"with s-like spin": {"all_electron_a_in_HSE06_MHz": -405, "VASP's_error_percent": {"HSE06": -2, "r²SCAN": 24, "PBEsol": -1}}, "VASP's_error_in_b_in_HSE06_percent": 8}}, "¹⁷O": {"I": "5/2", "γ/2π_MHz/T": -5.774, "Q_barn": -0.0256, "natural_abundance_percent": 0.038, "tests_on_radicals": {"with s-like spin": {"all_electron_a_in_HSE06_MHz": -275, "VASP's_error_percent": {"HSE06": 3, "r²SCAN": 15, "PBEsol": 6}}, "with pure p spin": {"all_electron_a_in_HSE06_MHz": -58.8, "VASP's_error_percent": {"HSE06": 5, "r²SCAN": 69, "PBEsol": 19}}, "VASP's_error_in_b_in_HSE06_percent": 2}}, "⁹¹Zr": {"I": "5/2", "γ/2π_MHz/T": -3.975, "Q_barn": -0.176, "natural_abundance_percent": 11.22, "tests_on_radicals": {"with pure d spin": {"all_electron_a_in_HSE06_MHz": 241, "VASP's_error_percent": {"HSE06": 16, "r²SCAN": 58}}, "with s-like spin": {"all_electron_a_in_HSE06_MHz": -255, "VASP's_error_percent": {"HSE06": -12, "r²SCAN": -9, "PBEsol": -10}}, "VASP's_error_in_b_in_HSE06_percent": 0}}, "¹⁷⁷Hf": {"I": "7/2", "γ/2π_MHz/T": 1.728, "Q_barn": 3.37, "natural_abundance_percent": 18.6, "tests_on_radicals": {"with pure d spin": "none", "with s-like spin": {"all_electron_a_in_HSE06_MHz": 511, "VASP's_error_percent": {"HSE06": 10, "r²SCAN": 10, "PBEsol": 12}}, "VASP's_error_in_b_in_HSE06_percent": -7}}}, "about_the_shells": "No symmetry was imposed on the runs. The approximate point group has those of the crystal's operations that keep the nearby atoms within 0.07 Å (0.2 Å in a flexible network, if its bonds match), and the main spins and their couplings within 15%, in HSE06 or on a mesh if one was run. Spins and tensors are averaged over it, since the supercell and its k-point often have less symmetry than the defect. Where they split like nuclei by more than that, the group found is too low. A shell is the nuclei of one element that lie about as far from the defect's middle and whose principal values match within about 5% of the largest, by symmetry or by chance. Its values are their mean, and its place, neighbours and axis are those of one of them. Only the defect's own atoms, those with the most spin and the most strongly coupled are given, and none that lies nearly as close to the defect's image in the next cell. The values are for one frozen structure, whose spin can be gathered on fewer atoms than ESR finds. A real centre that hops or tunnels between like distortions shows their average, and one on another of the host's sites may differ.", "approximate_point_group": "C1", "shells": [{"nucleus": "¹³⁹La", "count": 1, "role": "the defect's own", "place_Å": "-0.11 1.30 -1.29", "from_the_nearest_atom_with_the_most_spin_Å": 4.7, "neighbours": "8 O at 2.20 to 2.91 Å", "spin_on_each_atom": {"HSE06": 0.007, "DD-PBE0": 0.007, "r²SCAN": 0.007, "PBEsol": 0.009}, "spin_in_its_sphere_in_HSE06": {"s": 0.001, "p": 0.005, "f": 0.001}, "isotropic_a_MHz": {"HSE06": 19.8, "DD-PBE0": 19.0, "r²SCAN": 25.4, "PBEsol": 11.9}, "axial_b_MHz": {"HSE06": 12.3, "DD-PBE0": 12.6, "r²SCAN": 13.7, "PBEsol": 14.0}, "principal_values_in_HSE06_MHz": [44.4, 7.78, 7.3], "axis_of_b_in_HSE06": "0.71 0.48 0.51"}, {"nucleus": "⁸⁷Sr", "count": 1, "role": "the defect's own", "place_Å": "0.11 -1.30 1.29", "from_the_nearest_atom_with_the_most_spin_Å": 5.73, "neighbours": "8 O at 2.31 to 3.11 Å", "spin_on_each_atom": {"HSE06": 0.0, "DD-PBE0": 0.0, "r²SCAN": 0.0, "PBEsol": 0.0}, "isotropic_a_MHz": {"HSE06": 0.03, "DD-PBE0": 0.03, "r²SCAN": 0.07, "PBEsol": 0.11}, "axial_b_MHz": {"HSE06": -0.03, "DD-PBE0": -0.03, "r²SCAN": -0.03, "PBEsol": -0.04}, "principal_values_in_HSE06_MHz": [0.06, 0.05, -0.04], "quadrupole_coupling_eQVzz/h_MHz": {"HSE06": -48.7, "DD-PBE0": -48.6, "r²SCAN": -49.7, "PBEsol": -46.7}, "η_in_HSE06": 0.84}, {"nucleus": "¹⁷O", "count": 1, "role": "the one with the most spin in HSE06", "place_Å": "-4.45 -0.31 -2.03", "neighbours": "2 Zr at 2.14 to 2.20 Å, 1 Hf at 2.23 Å and 1 O at 2.26 Å", "spin_on_each_atom": {"HSE06": 0.527, "DD-PBE0": 0.516, "r²SCAN": 0.49, "PBEsol": 0.44}, "spin_in_its_sphere_in_HSE06": {"s": 0.011, "p": 0.448}, "isotropic_a_MHz": {"HSE06": -58.9, "DD-PBE0": -53.5, "r²SCAN": -79.7, "PBEsol": -33.4}, "core's_part_of_a_in_HSE06_MHz": 72.7, "axial_b_MHz": {"HSE06": -84.3, "DD-PBE0": -82.5, "r²SCAN": -78.3, "PBEsol": -68.1}, "principal_values_in_HSE06_MHz": [-227, 26.0, 24.8], "axis_of_b_in_HSE06": "0.86 0.44 -0.24", "quadrupole_coupling_eQVzz/h_MHz": {"HSE06": -7.66, "DD-PBE0": -7.45, "r²SCAN": -6.8, "PBEsol": -5.65}, "η_in_HSE06": 0.12}, {"nucleus": "¹⁷O", "count": 1, "place_Å": "-2.27 0.22 -2.21", "from_the_nearest_atom_with_the_most_spin_Å": 2.26, "neighbours": "1 Zr at 2.03 Å, 1 Hf at 2.07 Å, 1 O at 2.26 Å and 1 La at 2.59 Å", "spin_on_each_atom": {"HSE06": 0.431, "DD-PBE0": 0.429, "r²SCAN": 0.416, "PBEsol": 0.385}, "spin_in_its_sphere_in_HSE06": {"s": 0.009, "p": 0.367}, "isotropic_a_MHz": {"HSE06": -49.0, "DD-PBE0": -44.6, "r²SCAN": -66.6, "PBEsol": -29.1}, "core's_part_of_a_in_HSE06_MHz": 59.4, "axial_b_MHz": {"HSE06": -69.2, "DD-PBE0": -68.6, "r²SCAN": -66.4, "PBEsol": -59.2}, "principal_values_in_HSE06_MHz": [-187, 20.7, 19.6], "axis_of_b_in_HSE06": "1.00 -0.01 -0.09", "quadrupole_coupling_eQVzz/h_MHz": {"HSE06": -7.25, "DD-PBE0": -7.18, "r²SCAN": -6.75, "PBEsol": -6.05}, "η_in_HSE06": 0.44}, {"nucleus": "⁹¹Zr", "count": 1, "place_Å": "-2.76 -1.55 -1.35", "from_the_nearest_atom_with_the_most_spin_Å": 2.2, "neighbours": "8 O at 2.03 to 2.59 Å", "spin_on_each_atom": {"HSE06": -0.018, "DD-PBE0": -0.017, "r²SCAN": -0.016, "PBEsol": -0.012}, "spin_in_its_sphere_in_HSE06": {"s": -0.003, "p": -0.001, "d": -0.014}, "isotropic_a_MHz": {"HSE06": 12.7, "DD-PBE0": 11.4, "r²SCAN": 11.5, "PBEsol": 9.43}, "axial_b_MHz": {"HSE06": 0.75, "DD-PBE0": 0.68, "r²SCAN": 0.64, "PBEsol": 0.35}, "principal_values_in_HSE06_MHz": [14.2, 12.5, 11.4], "axis_of_b_in_HSE06": "0.80 -0.42 0.42", "quadrupole_coupling_eQVzz/h_MHz": {"HSE06": 40.7, "DD-PBE0": 40.7, "r²SCAN": 40.6, "PBEsol": 40.9}, "η_in_HSE06": 0.53}, {"nucleus": "¹⁷O", "count": 1, "place_Å": "-7.12 0.36 -1.99", "from_the_nearest_atom_with_the_most_spin_Å": 2.75, "neighbours": "2 Zr at 2.06 to 2.13 Å and 1 Hf at 2.15 Å", "spin_on_each_atom": {"HSE06": 0.024, "DD-PBE0": 0.025, "r²SCAN": 0.034, "PBEsol": 0.043}, "spin_in_its_sphere_in_HSE06": {"s": 0.001, "p": 0.021}, "isotropic_a_MHz": {"HSE06": -3.87, "DD-PBE0": -3.68, "r²SCAN": -5.74, "PBEsol": -3.03}, "core's_part_of_a_in_HSE06_MHz": 3.54, "axial_b_MHz": {"HSE06": -4.34, "DD-PBE0": -4.59, "r²SCAN": -5.83, "PBEsol": -6.87}, "principal_values_in_HSE06_MHz": [-12.5, 0.55, 0.38], "axis_of_b_in_HSE06": "0.87 -0.47 -0.15", "quadrupole_coupling_eQVzz/h_MHz": {"HSE06": 1.24, "DD-PBE0": 1.17, "r²SCAN": 0.98, "PBEsol": 0.83}, "η_in_HSE06": 0.58}, {"nucleus": "¹⁷⁷Hf", "count": 1, "place_Å": "-2.52 1.40 -3.89", "from_the_nearest_atom_with_the_most_spin_Å": 3.19, "neighbours": "7 O at 2.06 to 2.23 Å", "spin_on_each_atom": {"HSE06": -0.006, "DD-PBE0": -0.006, "r²SCAN": -0.006, "PBEsol": -0.005}, "spin_in_its_sphere_in_HSE06": {"d": -0.007}, "isotropic_a_MHz": {"HSE06": -9.79, "DD-PBE0": -9.4, "r²SCAN": -10.0, "PBEsol": -8.42}, "axial_b_MHz": {"HSE06": -0.41, "DD-PBE0": -0.4, "r²SCAN": -0.38, "PBEsol": -0.29}, "principal_values_in_HSE06_MHz": [-10.6, -9.58, -9.18], "axis_of_b_in_HSE06": "0.60 -0.55 0.58"}, {"nucleus": "⁹¹Zr", "count": 1, "place_Å": "-5.43 1.43 -1.25", "from_the_nearest_atom_with_the_most_spin_Å": 2.14, "neighbours": "7 O at 2.11 to 2.19 Å", "spin_on_each_atom": {"HSE06": -0.007, "DD-PBE0": -0.006, "r²SCAN": -0.007, "PBEsol": -0.005}, "spin_in_its_sphere_in_HSE06": {"s": -0.002, "p": -0.001, "d": -0.005}, "isotropic_a_MHz": {"HSE06": 8.95, "DD-PBE0": 8.4, "r²SCAN": 8.6, "PBEsol": 7.6}, "axial_b_MHz": {"HSE06": 0.31, "DD-PBE0": 0.28, "r²SCAN": 0.27, "PBEsol": 0.2}, "principal_values_in_HSE06_MHz": [9.57, 8.73, 8.55], "axis_of_b_in_HSE06": "0.66 -0.62 -0.43", "quadrupole_coupling_eQVzz/h_MHz": {"HSE06": 10.0, "DD-PBE0": 9.92, "r²SCAN": 9.67, "PBEsol": 8.72}, "η_in_HSE06": 0.55}], "agreement_between_methods": {"about": "Each is against HSE06. The overlap is 1 − Σ|s − s′|/Σ(|s| + |s′|) over all atoms, and is 1 where their spins are the same. The counts and the mean are over the shells above that have a principal value of 5 MHz or more in HSE06, and the mean is of the changes' sizes, in the principal value whose axis lies nearest to that of HSE06's largest. DD-PBE0 has nearly HSE06's share of exact exchange in this host, so their agreement is little test.", "DD-PBE0": {"overlap_of_the_atoms'_spins": 0.99, "shells_with_the_same_sign_of_a": "7 of 7", "same_strongest_shell": true, "mean_change_in_the_largest_principal_value_percent": 4}, "r²SCAN": {"overlap_of_the_atoms'_spins": 0.95, "shells_with_the_same_sign_of_a": "7 of 7", "same_strongest_shell": true, "mean_change_in_the_largest_principal_value_percent": 12}, "PBEsol": {"overlap_of_the_atoms'_spins": 0.88, "shells_with_the_same_sign_of_a": "7 of 7", "same_strongest_shell": true, "mean_change_in_the_largest_principal_value_percent": 21}}, "host_crystal": {"space_group": "Pc", "primitive_cell_Å": ["0.0000 5.0511 0.0000", "-0.0077 0.0000 5.0781", "5.2654 0.0000 -0.0080"], "supercell_matrix": [[-2, 1, -1], [1, -2, -1], [-1, -2, 1]], "nearest_image_Å": 12.5}, "run_times": ["a rough start in PBEsol or PBEsol+U, an HSE06 relaxation, and the couplings in HSE06 and then in the three other methods, in VASP (144 atoms): 16,244 s on 16 vCPUs (Intel Xeon)."]}